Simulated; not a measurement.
{"formula": "Rb4CaCd3F12", "space_group": "Im-3m", "property": "refractive index and optical absorption", "method": {"name": "r²SCAN by independent particles, moved to HSE06's gap, without excitons, local fields, phonons or spin–orbit coupling", "program": "dft", "known_error": "In our tests on 54 crystals with direct gaps over 1.2 eV, it missed the refractive index measured below the gap by 3% on average, while Abbe numbers were about a quarter too high, and absorption near the edge was often only half the measured."}, "notes": ["The onsets rest on HSE06's gap, which is too narrow in such halides, and leave out excitons, which lower a real edge and so take back part of that error. In our tests on five, that gap lay from 1.5 eV under the measured edge of absorption to 0.3 above it.", "The remaining notes are on the crystal's structure and ground state.", "The gap of a halide in r²SCAN is typically 25 to 35% too narrow, by our tests."], "structure": {"cell": {"a": 8.847}, "sites": [["Rb", "8c", 0.25, 0.25, 0.25], ["Ca", "2a", 0, 0, 0], ["Cd", "6b", 0, 0.5, 0.5], ["F", "12d", 0.25, 0, 0.5], ["F", "12e", 0.2506, 0, 0]], "relaxed_in": "r²SCAN", "starting_structure": "a calculated one from the Alexandria database"}, "values": {"refractive_index_at_long_wavelengths": 1.48, "electronic_permittivity": 2.2, "refractive_index_at_589_nm": 1.49, "abbe_number": 81, "onset_of_direct_absorption_at_1_per_μm_eV": 7.38, "onset_above_band_gap_eV": 1.62, "onset_of_direct_absorption_at_10_per_μm_eV": 7.62, "direct_absorption_at_589_nm_per_μm": 0, "efficiency_of_an_ideal_solar_cell_0.5_μm_thick_by_direct_absorption_percent": 0.0}, "ground_state": {"method": "r²SCAN", "program": "dft", "energy_above_hull_meV_per_atom": 0, "magnetic_order": "none"}, "notes_on_the_results": {"notes": ["Every transition is moved up by 1.27 eV, which makes the least direct gap 5.76 eV, as in HSE06. That is also its band gap. The calculated cell is nearly 4 copies of a smaller one, whose bands it folds together, so the least direct gap here may be an indirect gap of that smaller cell.", "The transition across r²SCAN's least direct gap, at Γ in this cell's folded zone, is forbidden or nearly so: its Kane energy 2|p|²/m is under 0.01 eV. The first transition at that point whose mean Kane energy is 1 eV or more lies 1.63 eV higher.", "Direct absorption that is under 1 per μm, but can still matter in a thick piece, begins at the least direct gap of 5.76 eV.", "Up to 13 eV, the mean ε₂, smoothed by 0.1 eV, has peaks of 1.1 at 8.7 eV, 1.1 at 10.4 eV and 2.2 at 12.0 eV."]}, "run_times": {"this_property": ["HSE06 single point with band energies (20 atoms, 3×3×3 k-mesh, bands at 2 k-points): 31 s on 16 vCPUs (Intel Xeon).", "r²SCAN single point with independent-particle optics (20 atoms, 4×4×4 k-mesh, 170 bands, k·p interpolation between the k-points): 75 s on 4 vCPUs (Intel Xeon).", "r²SCAN single point with independent-particle optics (20 atoms, 4×4×4 k-mesh, 1 k-point for the optics, 43 empty bands): 18 s on 4 vCPUs (Intel Xeon).", "Together these used 14 vCPU-minutes."]}}